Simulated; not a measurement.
{"formula": "Ag8In2Al", "space_group": "C2/m", "property": "relaxed structure and formation energy", "method": {"name": "r²SCAN", "program": "dft", "known_error": "On alloys and other crystals with few anions or none in our tests, it missed measured formation enthalpies by 0.05 eV per atom and volumes by 1.5% on average. Its competing phases and elements may have used any of our builds. Put on one zero, their energies agreed within 0.13 meV per atom in nine of ten, but about one magnetic run in fifty ended in another state."}, "notes": ["A learned potential took the relaxation's first steps, and DFT finished it. No distortion of lower symmetry was looked for, except any that an order of spins or orbitals brings, so the crystal may be unstable against one.", "The hull is built from a list of measured and predicted phases of these elements, in the same method. Most of those were relaxed by a learned potential and then loosely by DFT, which in a few left the potential's cell as it was.", "In our tests the cohesive energies of 22 transition metals missed by 0.4 eV per atom on average, and a compound carries its elements' errors in proportion.", "The states at the Fermi level are averaged over about 0.1 eV.", "A label such as Ag1 counts that element's sites, in the structure's order.", "The formation energy is relative to fcc Ag, tetragonal In and fcc Al.", "Our list of phases has no other structure of this formula, so none was compared."], "values": {"formation_energy_eV_per_atom": -0.021, "energy_above_hull_meV_per_atom": 38, "cohesive_energy_eV_per_atom": 2.87, "band_gap_eV": 0.0, "states_at_fermi_level_per_eV_per_atom": 0.25, "unenhanced_sommerfeld_coefficient_mJ_per_K2_per_mol_of_atoms": 0.6, "density_g_per_cm3": 9.15, "volume_Å3_per_atom": 18.47, "magnetic_order": "none", "dimensions_of_bonding": 3, "is_polar": false, "nearest_neighbours_Å": {"Ag–Al": 2.68, "Ag–Ag": 2.8, "Ag–In": 2.83}, "neighbours": {"Ag1": "1 Al at 2.68 Å, 8 Ag at 2.82 to 3.28 Å and 2 In at 2.87 Å", "Ag2": "8 Ag at 2.85 to 3.28 Å, 3 In (2 at 2.85 and 1 at 2.96 Å) and 1 Al at 3.02 Å [anticuboctahedron]", "Ag3": "8 Ag at 2.80 to 3.29 Å, 3 In (1 at 2.83 and 2 at 2.95 Å) and 2 Al at 3.33 Å", "Ag4": "2 Al at 2.71 Å, 8 Ag at 2.80 to 3.05 Å and 1 In at 2.87 Å", "In": "9 Ag at 2.83 to 2.96 Å", "Al": "12 Ag at 2.68 to 3.33 Å"}, "shortest_distances_of_other_pairs_Å": {"In–In": 3.79, "In–Al": 3.84}, "lowest_mixture_of_other_formulas": [{"formula": "Ag4Al", "space_group": "P2_13", "share_of_atoms": 0.455, "formation_energy_eV_per_atom": -0.062, "structure_is_by_analogy": true}, {"formula": "Ag3In", "space_group": "Pmmn", "share_of_atoms": 0.436, "formation_energy_eV_per_atom": -0.054, "structure_is_by_analogy": true}, {"formula": "AgIn2", "space_group": "Fm-3m", "share_of_atoms": 0.109, "formation_energy_eV_per_atom": -0.066, "structure_is_by_analogy": true}], "energy_above_that_mixture_meV_per_atom": 38}, "structure": {"cell": {"a": 13.633, "b": 4.572, "c": 7.765, "beta": 122.89}, "sites": [["Ag", "4i", 0.0663, 0, 0.3938], ["Ag", "4i", 0.1808, 0, 0.8899], ["Ag", "4i", 0.3097, 0, 0.6814], ["Ag", "4i", 0.4463, 0, 0.1183], ["In", "4i", 0.3346, 0, 0.3429], ["Al", "2a", 0, 0, 0]], "relaxed_in": "r²SCAN", "before_relaxation": {"source": "a calculated one from the Alexandria database", "space_group": "C2/m", "cell": {"a": 13.784, "b": 4.628, "c": 7.843, "beta": 122.89}, "sites": [["Ag", "4i", 0.0658, 0, 0.3929], ["Ag", "4i", 0.1813, 0, 0.8897], ["Ag", "4i", 0.3095, 0, 0.6809], ["Ag", "4i", 0.4463, 0, 0.1182], ["In", "4i", 0.3347, 0, 0.344], ["Al", "2a", 0, 0, 0]]}}, "notes_on_the_results": {"notes": ["The AgIn₂ in the mixture lies 19 meV per atom below a measured form, which is in space group I4/mcm (COD 1509415).", "No lower state came from starting with parallel spins."]}, "run_times": {"relaxation_and_ground_state": ["The learned potential PET-MAD, first guess at the structure, which DFT may not use (11 atoms): 13 s on 4 vCPUs (AMD EPYC).", "r²SCAN single point, 2 runs (11 atoms): 15 s (45 k-points, spin-polarised) and 16 s (189 k-points, light settings) on 4 vCPUs.", "r²SCAN single point, 3 runs (11 atoms): from 9 s (189 k-points, spin-polarised, light settings) to 17 s (525 k-points) on 16 vCPUs (AMD EPYC), summing to 39 s.", "r²SCAN relaxation, 2 runs (11 atoms): 15 s (192 k-points, 6 steps) and 30 s (525 k-points, 5 steps) on 16 vCPUs (AMD EPYC).", "r²SCAN single point with band energies (11 atoms, 225 k-points, bands at 298 k-points): 17 s on 16 vCPUs (AMD EPYC).", "Together these used 30 vCPU-minutes."]}}